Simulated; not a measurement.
{"formula": "UAu2In", "space_group": "Fm-3m", "property": "Mössbauer parameters", "of": {"nucleus": "197Au"}, "method": {"name": "r²SCAN", "program": "dft", "known_error": "Those of linear gold(I) were 11 to 38% too small, and those of square-planar gold(III) up to 1.9 mm/s off, most of all where the measured one is near zero. These runs use the DFT code's usual PAW data, as the ground state did."}, "notes": ["The hyperfine field rests on the calculated magnetic order, leaves out its orbital and dipolar parts, which can be as large, and isn't given as a value. It has hardly been tested at this nucleus, and may be several times off.", "Spin–orbit coupling is left out, which can move the gradients at and beside U, Au and In. In our tests it moved some heavy elements' by next to nothing, and Bi's in Bi₂Se₃ by over half.", "The gradients are those of the magnetic state, whose order, uneven filling of the orbitals or slight distortion can give a site a gradient or an asymmetry that the structure's symmetry forbids.", "The line was fitted to shifts from −1.47 to +2.45 mm/s, so one outside that range may be further off.", "The remaining notes are on the crystal's structure and ground state.", "A partly filled 5f shell has several states in r²SCAN, and a calculation can end in one that is up to 0.1 eV per atom above the lowest, with another gap and another ranking of the magnetic orders. In our tests, r²SCAN's volumes for metals with moments on uranium ran from 4% too small to 7% too large.", "DFT can miss strong correlation in the 5f bands of uranium, so the real states at the Fermi level may be quite different.", "r²SCAN can give a metal moments that are too large, or that the real one lacks, and can choose the wrong order."], "caution": "The crystal's structure or ground state is in some doubt; see the notes after the results.", "values": {"sites": {"Au": {"isomer_shift_mm_per_s": null, "quadrupole_splitting_mm_per_s": 0.03, "contact_hyperfine_field_T": null}}}, "structure": {"cell": {"a": 7.054}, "sites": [["U", "4a", 0, 0, 0], ["Au", "8c", 0.25, 0.25, 0.25], ["In", "4b", 0.5, 0.5, 0.5]], "relaxed_in": "r²SCAN", "starting_structure": "a measured one from the Crystallography Open Database"}, "ground_state": {"method": "r²SCAN", "program": "dft", "energy_above_hull_meV_per_atom": 0, "magnetic_order": "antiferromagnetic"}, "notes_on_the_results": {"notes": ["The parameters are for atoms at rest. Velocities are for the γ ray of 77.3 keV. The splitting has the sign of eQVzz, for the ground level's tabulated quadrupole moment Q of +547 mb (Stone, IAEA, INDC(NDS)-0833, 2021).", "At Au the isomer shift comes out as +5.54 mm/s.", "At Au, a coarser mesh of k-points changes the quadrupole splitting by 0.01 mm/s.", "So its gradient, in 10²¹ V/m², isn't given as a value: Vzz = +0.28 along ⟨100⟩ and η = 0.", "At Au the calculation gives a contact hyperfine field of zero.", "By Löwdin's projections in the DFT code, Au's d orbitals hold 9.56 electrons, and dxy + dx²−y² − (dxz + dyz)/2 − dz² is +0.01, with z along the axis of Vzz. These counts move charge from anions to cations, so they compare only between sites with like neighbours, and to about 0.03 electron. A positive imbalance makes Vzz more positive, but uneven p orbitals, which aren't counted, often outweigh it.", "The isomer shift is against a source in Pt, from the density at the nucleus by a straight line that is fitted to the measured shifts of 12 sites. It misses those by nearly a fifth of their range, so the shift isn't given as a value.", "The structure's symmetry would allow no gradient at Au, but the magnetic order, or a distortion too slight to be shown, breaks that symmetry.", "The remaining notes are on the crystal's structure and ground state.", "The ground state's moments on uranium are the spins alone, without the orbital moments that spin–orbit coupling brings. The real moments on uranium, and their order, may be quite different, and in many such metals they vanish.", "In its magnetic order, a distortion strains the crystal by up to 1.8%, which is averaged out in the structure that is given.", "Spin–orbit coupling takes the ground state's density of states at the Fermi level from 0.58 to 0.69 per eV per atom."]}, "run_times": {"this_property": ["r²SCAN single point with electric field gradients (8 atoms, 2,268 k-points, spin-polarised): 2.0 min on 16 vCPUs (Intel Xeon).", "r²SCAN single point with electric field gradients on a coarser k-mesh as a check (8 atoms, 1,134 k-points, spin-polarised): 3.4 min on 4 vCPUs (Intel Xeon).", "r²SCAN single point (8 atoms, 490 k-points, spin-polarised): 66 s on 4 vCPUs (AMD EPYC).", "Together these used 50 vCPU-minutes."]}}